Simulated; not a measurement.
{"title": "Dissociative adsorption, on bare monoclinic ZrO₂(-111): Si₂Cl₆ dissociates at its bond to SiCl₃", "sort": "dissociative adsorption", "process": "Steps of this sort occur in chemical vapour and atomic layer deposition. These molecules and this surface are one of many combinations that were calculated for comparison, and need not be a working process.", "equation": "Si₂Cl₆ → SiCl₃* + SiCl₃*", "notation": "A star marks what is bound to the surface. SiCl₃ is trichlorosilyl.", "surface": "bare monoclinic ZrO₂(-111)", "molecules": ["Si₂Cl₆, hexachlorodisilane (HCDS)"], "series": [{"series": "on several surfaces: Si₂Cl₆ dissociates at its bond to SiCl₃", "what_changes": "the surface", "here": "bare monoclinic ZrO₂(-111)"}], "method": {"slab": "The slab was cut from the bulk crystal, with 3 trilayers, of which the lowest is held. Its back is bare and relaxed. The cell has r²SCAN+rVV10's own lattice constants. For this record DFT relaxed all but the 36 held atoms of the slab's 108 (Zr₃₆O₇₂), in a periodic cell of 11.97 by 12.18 Å at 114° (1.33 nm²) that is 25 Å high. Any DFT that went into making the slab beforehand, as for its lattice constants, was done in our DFT code, another plane-wave PAW code.", "dft": "Plane-wave PAW DFT in VASP 6.6.1, with a cutoff of 500 eV, the Γ point alone, Gaussian smearing of 0.01 eV and a dipole correction. Each gas is one molecule in a box, at the same cutoff. The PAW datasets are VASP's Cl_h, O_GW_new, Si and Zr_sv_GW, whose projectors are applied in real space on slabs. Structures were converged on r²SCAN+rVV10's own forces, to 0.03 eV/Å unless a doubt says otherwise, by our optimiser, in which a learned potential only chooses the next point. Each energy is then a single point from a fresh start, with its total moment held at a whole number. Where a closed shell on a slab had orbitals that polarise easily, or a narrow gap, a start with opposed moments was tried too, and a triplet if that won, if the gap was narrow or, in r²SCAN+rVV10, if one atom had filled and empty levels close together. A molecule with a small gap was tried at other total moments. Other methods began from r²SCAN+rVV10's moments, and on a slab kept an open shell's total. The lowest state is given, and that search can miss a lower one. The values in HSE06-D3(BJ), rev-vdW-DF2 and RPBE are such single points on r²SCAN+rVV10's structures, and not those methods' own minima or saddles. RPBE has no dispersion term, so can put a state that dispersion binds, as it does a large adsorbed molecule, far too high. Short launches in RPBE start each run, seed its spins, and print the charges of r²SCAN+rVV10's orbitals, which they then hold still. Their energies and forces, of which VASP can warn, aren't used.", "search": "Paths were searched with the potential PET-MAD (PET-MAD-S 1.6, learned from r²SCAN without spin), with D3(BJ) added. From 8 choices of reacting atoms it relaxed 240 poses with the bonds half made, tried to climb from 42 of them to saddles, and drove the bonds from 78 other starts, and found 0 paths. The choices were of these sorts: with the molecule's Si brought to an O atom bonded to two Zr, and its Si to a Zr atom bonded to six O, across the bond between those; with the molecule's Si brought to an O atom bonded to two Zr, and its Si to a Zr atom bonded to six O; with the molecule's Si brought to an O atom bonded to three Zr, and its Si to a Zr atom bonded to six O, across the bond between those; with the molecule's Si brought to an O atom bonded to three Zr, and its Si to a Zr atom bonded to six O; with the molecule's Si brought to an O atom bonded to four Zr, and its Si to a Zr atom bonded to six O; with the molecule's Si brought to an O atom bonded to four Zr, and its Si to a Zr atom bonded to six O, across the bond between those. A second learned potential made 81 further searches for saddles and relaxed 200 poses of the adsorbed gas. A path, or another reaction altogether, may exist.", "zero_point_terms": "They are harmonic, from the vibrations of 18 atoms at and around the reacting bonds, with all the others held. Each is for r²SCAN+rVV10's own states, and needn't suit a method whose value is between others. DFT's are from central differences of 0.03 Å, which soften the turning of an X–H, so that a free H₂'s or HF's reads up to about 200i cm⁻¹. "}, "known_errors": ["This sort of step missed our check against measurements. Against 2 measured activation energies of water's and methanol's sticking on Si(001), with zero-point terms added, r²SCAN+rVV10 was off by 0.45 eV on average (123% of their mean size), and too low in each. On the same structures the error was 0.27 eV (74%) in HSE06-D3(BJ), 0.33 eV (92%) in rev-vdW-DF2, 0.15 eV (40%) in RPBE. An apparent activation energy of sticking is only a rough measure of the saddle's energy from the gas. No precursor was checked. These checks, and any counts of repeated searches, are from calculations in our DFT code, another code. On our DFT code's structures for 81 cases, VASP's barriers and energies differed from that code's by a mean 0.016 eV in r²SCAN+rVV10 (1.4% of their mean size), by 0.009 eV or less in HSE06-D3(BJ) and RPBE (under 1%), and by 0.031 eV in rev-vdW-DF2 (3%). In the 38 quickest of 64 cases that were repeated whole, r²SCAN+rVV10's values differed by a median 0.013 eV (1%). But three of those searches ended with another path or site, and had values up to fourfold, or 1.5 eV, apart.", "In 97 random steps of this kind, searched with one potential, a second search with twice the tries found a path more than 0.1 eV lower, or one with no barrier, in 16, where barriers averaged 0.9 eV. Three slower ones hadn't ended, and neither search can find a mechanism that wasn't among its routes.", "In our DFT code, a finer k-mesh moved barriers and reaction energies by under 0.01 eV on average (under 1%), and by 0.17 eV at most.", "Energies are electronic ones, extrapolated to no smearing, with no zero-point, thermal or entropy terms and no spin–orbit coupling. They hold for this slab and coverage, and the slab's size wasn't varied for this case."], "doubts": ["Some of these results are doubtful; see the notes after them."], "reacting_bonds": {"where_the_product's_search_began": "with the molecule's Si brought to an O atom bonded to two Zr, and its Si to a Zr atom bonded to six O", "bonds_to_form": ["Si109–O107", "Si111–Zr92"], "bonds_to_break": ["Si109–Si111"]}, "outcome": "No path for this step was found, so the barrier is unknown. One search ended thus: “The search with the potential found no path.” The surface after the step is the product that the potential put first, relaxed by DFT. The lowest product found is another.", "values": [{"quantity": "barrier", "definition": "No path was found.", "eV": null}, {"quantity": "reaction energy", "definition": "The energy of the surface after the step less that of the reactants apart. It's negative where the step releases energy.", "eV": {"HSE06-D3(BJ)": -0.88, "rev-vdW-DF2": -0.2, "RPBE": 1.41}, "zero_point_term_to_add_eV": {"r²SCAN+rVV10": 0.06}}, {"quantity": "reaction energy to the lowest product found", "definition": "The same equation's energy, to the lowest product of a separate search over sites and conformers, which a learned potential proposed and DFT relaxed. No path to that product was calculated. This case's series take this value. Its route or site, before it relaxed: with the molecule's Si brought to an O atom bonded to two Zr, and its Si to a Zr atom bonded to six O. In it Zr92 is bonded to O85, O71, O104, O95, O102, O80 and Si111; O107 is bonded to Si109, Zr83 and Zr97; Si109 is bonded to O107, Cl115, Cl116 and Cl114; Si111 is bonded to Cl110, Cl112, Cl113 and Zr92.", "eV": {"r²SCAN+rVV10": -2.92, "HSE06-D3(BJ)": -3.37, "rev-vdW-DF2": -2.63, "RPBE": -0.58}, "agreement": "The slab's 3 methods with dispersion agree on the sign, and span 0.74 eV, or 25% of r²SCAN+rVV10's value. RPBE, without dispersion, has the same sign as r²SCAN+rVV10."}], "notes": ["HSE06-D3(BJ)'s exact exchange is on VASP's coarser grid (PRECFOCK = Fast). "], "states": {"about": "All of these are r²SCAN+rVV10's, unless a key names another method. An atom's number is its place in the cell, and a bonded neighbour is any atom within about 1.3 times the sum of the covalent radii, which at a saddle can be a mere contact. Energies count from the surface before the step, with any arriving gas far away. An atom's moment is that within its Voronoi cell. A slab's gap and edges are those of the whole thin slab at its k-points, surface states and underside included, so they aren't the material's own. Where a molecule has no bound empty level, its LUMO is a state of its box. The dipole is the whole cell's, and is positive where its positive end is on top. Bader's charges are from VASP's smooth valence density, in basins that critic2 found, and in tests lay up to 0.23 e from those of our DFT code (about 6% of Si's, and 10% of H's). Bader's charges are left out where their basins were doubtful, and on a slab with covalent bonds between like atoms, where their signs can mislead. Hirshfeld's are on another scale, and are usually several times smaller. ", "in_order": [{"state": "the surface before the step", "is": "a minimum", "bonded_neighbours_Å": {"Zr92": "O71 2.02, O104 2.08, O85 2.11, O95 2.17, O80 2.24, O102 2.24", "O107": "Zr83 1.98, Zr97 1.98"}, "bader_charges_e": {"Zr92": 2.65, "O107": -1.21}, "hirshfeld_charges_e": {"O107": -0.5}, "gap_eV": {"r²SCAN+rVV10": 4.16, "HSE06-D3(BJ)": 5.25}, "band_edges_from_the_vacuum_eV": {"r²SCAN+rVV10": {"highest_filled": -6.88, "lowest_empty": -2.72}, "HSE06-D3(BJ)": {"highest_filled": -7.57, "lowest_empty": -2.32}}, "dipole_e_Å": 0.0}, {"state": "the arriving gas", "is": "a molecule of Si₂Cl₆", "lengths_Å": {"Si109–Si111": 2.33}, "bonded_neighbours_Å": {"Si109": "Cl116 2.03, Cl114 2.03, Cl115 2.03, Si111 2.33", "Si111": "Cl110 2.03, Cl113 2.03, Cl112 2.03, Si109 2.33"}, "hirshfeld_charges_e": {"Si109": 0.26, "Si111": 0.26}, "homo_lumo_gap_eV": {"r²SCAN+rVV10": 6.09, "HSE06-D3(BJ)": 6.83}}, {"state": "the surface after the step", "is": "a minimum", "lengths_Å": {"Si109–O107": 1.57, "Si111–Zr92": 3.39, "Si109–Si111": 5.15}, "bonded_neighbours_Å": {"Zr92": "O71 2.08, O85 2.08, O95 2.11, O80 2.22, O102 2.27, O104 2.43", "O107": "Si109 1.57, Zr97 2.08", "Si109": "O107 1.57, Cl115 2.03, Cl114 2.08, Cl116 2.10", "Si111": "O104 1.59, Cl112 2.01, Cl110 2.04, Cl113 2.06"}, "bader_charges_e": {"Zr92": 2.39, "O107": -1.48, "Si109": 2.98, "Si111": 2.99, "sum over the atoms from the gas": 1.53}, "hirshfeld_charges_e": {"O107": -0.4, "Si109": 0.4, "Si111": 0.4}, "moments_muB": {"cell": 0.0, "Zr90": 0.44, "Zr92": -0.32, "Zr83": -0.26, "Zr97": 0.13}, "gap_eV": {"r²SCAN+rVV10": 0.68, "HSE06-D3(BJ)": 1.28}, "band_edges_from_the_vacuum_eV": {"r²SCAN+rVV10": {"highest_filled": -3.37, "lowest_empty": -2.69}, "HSE06-D3(BJ)": {"highest_filled": -3.62, "lowest_empty": -2.34}}, "dipole_e_Å": 0.04, "other_bonds_since_the_reactants": "Zr90–Cl116, Zr93–Cl114, Zr98–Cl113 and O104–Si111 formed, and Zr83–O107 and Zr98–O104 parted"}]}, "structures": {"about": "Positions in Å of the reacting groups and the atoms that hold them, with the vacuum along +z. The slab is periodic in its plane, so two bonded atoms may be printed a cell apart. The minima and saddles are r²SCAN+rVV10's.", "the surface before the step": "O71 5.24 10.35 11.67; O80 3.13 11.16 12.86; Zr83 2.10 9.25 13.38; O85 7.21 11.28 13.67; Zr90 8.35 9.47 13.38; Zr92 5.18 10.71 13.66; Zr93 -1.14 7.00 13.66; O95 6.43 8.94 13.89; Zr97 -0.52 10.96 13.91; Zr98 5.13 7.26 13.92; O102 4.57 12.78 14.28; O104 3.98 9.16 14.37; O107 1.01 10.08 14.81", "the surface after the step": "O71 5.20 10.37 11.62; O80 3.08 11.16 12.82; Zr83 2.24 9.18 13.15; O85 7.09 11.25 13.47; Zr90 8.27 9.48 13.52; Zr92 5.08 10.74 13.67; Zr93 10.86 7.00 13.69; O95 6.10 8.94 14.07; Zr97 11.16 11.01 13.91; Zr98 5.25 7.04 13.98; O102 4.48 12.83 14.29; O104 3.34 9.65 14.96; O107 11.35 10.53 15.92; Si109 10.53 9.48 16.76; Cl110 5.26 10.75 16.87; Si111 3.71 9.48 16.50; Cl112 2.20 9.82 17.79; Cl113 4.35 7.54 16.77; Cl114 11.17 7.50 16.59; Cl115 10.62 9.86 18.75; Cl116 8.47 9.42 16.36"}, "notes_on_the_results": {"doubts": ["In the surface after the step the molecule comes within 2.0 Å of its periodic image, so the values are those of a crowded layer."]}, "run_times": ["search for the step's paths with the learned potential PET-MAD and D3(BJ), 2 runs (116 atoms): 14,113 to 15,095 s each on 16 vCPUs (AMD EPYC, Intel Xeon).", "first guesses at the step's saddles with the learned potential PET-MAD and D3(BJ), 2 runs (116 atoms): 358 to 653 s each on 16 vCPUs (AMD EPYC, Intel Xeon).", "searches for saddles and their ends with a learned potential, and not DFT, 4 runs (116 atoms): 8 to 915 s each on one shared H100.", "relaxations with a learned potential, and not DFT, 3 runs (116 atoms): 14 to 45 s each on one shared H100.", "checks of the proposed structures with the learned potential PET-MAD and D3(BJ), 3 runs (116 atoms): 22 to 57 s each on 8 vCPUs (AMD EPYC, Intel Xeon).", "search for the lowest product with the learned potential PET-MAD and D3(BJ) (116 atoms): 729 s on 16 vCPUs (AMD EPYC).", "r²SCAN+rVV10 relaxation in VASP, with the learned potential PET-MAD choosing the steps, 4 runs (108 to 116 atoms): 537 to 4,958 s each on 32 vCPUs (AMD EPYC, Intel Xeon).", "r²SCAN+rVV10 single point in VASP, after a rough start in RPBE, 4 runs (108 to 116 atoms): 340 to 2,744 s each on 32 vCPUs (AMD EPYC, Intel Xeon).", "r²SCAN+rVV10 relaxation of a molecule in VASP, with the learned potential PET-MAD choosing the steps (8 atoms): 668 s on 8 vCPUs (AMD EPYC).", "r²SCAN+rVV10 single point of a molecule in VASP, after a rough start in RPBE (8 atoms): 175 s on 8 vCPUs (AMD EPYC).", "rev-vdW-DF2 single point in VASP, after a rough start in RPBE, 3 runs (108 to 116 atoms): 327 to 599 s each on 16 vCPUs (AMD EPYC, Intel Xeon).", "RPBE single point in VASP, after a rough start in RPBE, 3 runs (108 to 116 atoms): 333 to 554 s each on 16 vCPUs (AMD EPYC, Intel Xeon).", "HSE06-D3(BJ) single point in VASP, after a rough start in RPBE, 3 runs (108 to 116 atoms): 792 to 1,731 s each on 32 vCPUs (AMD EPYC, Intel Xeon).", "rev-vdW-DF2 single point of a molecule in VASP, after a rough start in RPBE (8 atoms): 82 s on 8 vCPUs (AMD EPYC).", "RPBE single point of a molecule in VASP, after a rough start in RPBE (8 atoms): 45 s on 8 vCPUs (AMD EPYC).", "HSE06-D3(BJ) single point of a molecule in VASP, after a rough start in RPBE (8 atoms): 70 s on 8 vCPUs (AMD EPYC).", "r²SCAN+rVV10 force constants by finite differences in VASP, 2 runs (108 to 116 atoms): 6,463 to 22,935 s each on 32 vCPUs (Intel Xeon).", "r²SCAN+rVV10 force constants by finite differences in VASP (8 atoms): 2,089 s on 8 vCPUs (AMD EPYC)."]}